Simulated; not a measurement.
{"formula": "Pb(HF2)2", "space_group": "Fddd", "property": "effective masses", "method": {"name": "r²SCAN without spin–orbit coupling or phonons, as the bare bands' conductivity masses, averaged over each edge's carriers at 300 K", "program": "The DFT code and BoltzTraP2 26.3.1", "known_error": "Without spin–orbit coupling, masses in compounds of Tl, Pb, Bi, Po or At can be far off, and in our tests on two lead chalcogenides were about four times the measured ones or more."}, "notes": ["A carrier's mass is the harmonic mean over directions.", "The distance to the next band is the least at one k-point, among the states within 0.1 eV of the edge.", "Spin–orbit coupling on its heavy atoms can change the masses markedly.", "Coordinates of k are in the reciprocal axes of the conventional cell.", "The remaining notes are on the crystal's structure and ground state.", "Without spin–orbit coupling, the gap in r²SCAN of a halide of Tl or Pb is typically about 10% too narrow.", "With spin–orbit coupling a gap in r²SCAN is usually too narrow, so it needn't be nearer the real one than the gap without."], "structure": {"origin_choice": 2, "cell": {"a": 5.745, "b": 10.953, "c": 11.526}, "sites": [["Pb", "8a", 0.125, 0.125, 0.125], ["H", "16g", 0.125, 0.125, 0.5017], ["F", "32h", 0.0269, 0.3084, 0.9965]], "relaxed_in": "r²SCAN", "starting_structure": "a calculated one, made by putting other elements into a structure from the Materials Project or the Crystallography Open Database and relaxing it with the learned potential PET-OMat"}, "values": {"electron_mass_mₑ": 1.5, "electron_masses_by_direction_mₑ": {"along a": 1.0, "along c": 1.2, "along b": 4.5}, "electron_density_of_states_mass_mₑ": 3.8, "effective_density_of_conduction_states_at_300_K_per_cm3": 1.8e+20, "conduction_bottom_at": "near k = (0.51, 0, 0.53)", "distance_to_the_next_conduction_band_eV": 0.53, "hole_mass_mₑ": 2.5, "hole_masses_by_direction_mₑ": {"along c": 1.4, "along a": 3.5, "along b": 5.8}, "hole_density_of_states_mass_mₑ": 3.7, "effective_density_of_valence_states_at_300_K_per_cm3": 1.8e+20, "valence_top_at": "Γ", "distance_to_the_next_valence_band_eV": 0.93}, "ground_state": {"method": "r²SCAN", "program": "dft", "energy_above_hull_meV_per_atom": 0, "magnetic_order": "none"}, "run_times": {"this_property": ["r²SCAN single point with band energies, 3 runs (14 atoms, 4×4×4 k-mesh): from 5 s (bands at 15 k-points) to 13 s (bands at 2 k-points) on 4 vCPUs (Intel Xeon), summing to 31 s.", "r²SCAN single point with band energies, 4 runs (14 atoms, 4×4×4 k-mesh): from 6 s (bands at 280 k-points) to 10 s (bands at 320 k-points) on 16 vCPUs (AMD EPYC), summing to 33 s.", "BoltzTraP2, band interpolation and Boltzmann transport (14 atoms, 4 bands, 571 irreducible k-points): 28 s on 4 vCPUs (Intel Xeon).", "Together these used 13 vCPU-minutes."]}}